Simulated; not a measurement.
{"formula": "Ti2MoSi", "space_group": "P4/mmm", "property": "Bader charges", "method": {"name": "r²SCAN, with Bader's analysis of the density", "program": "our DFT code", "known_error": "In our tests on over 100 crystals, our DFT code's and VASP's mean charges of an element differed by 0.01 e in the median, and by about 0.3 e at most, in perchlorates, where our DFT code's match a calculation with all the electrons."}, "notes": ["A Bader charge is not an oxidation state: in a salt it's usually smaller, and in an alloy it also counts how the atoms share the space.", "Our own script averages the atoms' charges, and gives any maximum of the density on a bond between two like atoms of a non-metal or metalloid to those atoms.", "Electrons between the atoms, as in an electride, count as an atom's unless the density has a maximum there."], "values": {"mean_charges_e": {"Ti": 1.15, "Mo": -0.86, "Si": -1.44}, "mean_basin_volumes_Å3": {"Ti": 10.2, "Mo": 19.6, "Si": 19.8}}, "structure": {"cell": {"a": 4.209, "c": 3.379}, "sites": [["Ti", "2e", 0, 0.5, 0.5], ["Mo", "1a", 0, 0, 0], ["Si", "1c", 0.5, 0.5, 0]], "relaxed_in": "r²SCAN", "starting_structure": "a calculated one from the Alexandria database"}, "ground_state": {"method": "r²SCAN", "program": "our DFT code", "energy_above_hull_meV_per_atom": 57, "magnetic_order": "none"}, "run_times": {"this_property": ["Our DFT code, r²SCAN single point with Bader charges (4 atoms, 3,388 k-points): 34 s on 4 vCPUs (Intel Xeon)."]}}